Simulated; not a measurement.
{"formula": "MnVF5·2H2O", "space_group": "Imma", "property": "dielectric response", "method": {"name": "r²SCAN+U (U = 1.7 eV on Mn and 1 eV on V) finite displacements for the vibrations and the Born charges, by forces and Berry phases, and HSE06 perturbation theory for the electronic permittivity, at 0 K, in its magnetic order and averaged over that order's domains", "program": "dft", "known_error": "In our tests of this method on magnetic insulators in which HSE06 gave a value, most of them with a U, the electronic permittivity was typically 5% from the measured one (12 crystals, whose mean errors reached 10%), and the static one typically 7% (15, many measured at room temperature, whose mean errors reached 21%), but no tested crystal was molecular or hydrogen-bonded."}, "notes": ["Perturbation theory here doesn't take r²SCAN with spin, so the electronic permittivity is HSE06's, on the same structure.", "Harmonic stretches of bonds to H lie several per cent above the real ones.", "Any group that turns in the real crystal, and would add to the static permittivity, is held here in one orientation.", "The indices and the reflectance, at normal incidence, hold well below the gap and above the vibrations, and the polarisability is by Clausius and Mossotti's relation. A single permittivity is a mean over directions, and the single index and the reflectance follow from the mean electronic permittivity. The principal indices are listed lowest first, and the birefringence is their spread.", "Tensors have x along a and y in the plane of a and b, and a Born tensor is that of the atom at its site's listed position, with a row for each direction of the field. An element's sites are numbered in the structure's order.", "The listed frequencies are harmonic, at Γ and transverse, with each degenerate set given once. Stability away from Γ wasn't calculated.", "The remaining notes are on the crystal's structure and ground state.", "In our tests on five chlorides and bromides, the gap in r²SCAN with a U was up to 1.5 eV too narrow. We have tested no fluoride, whose gap may be several eV too narrow.", "r²SCAN+U can choose the wrong magnetic order, or give one to a crystal that really has none."], "caution": "The crystal's structure or ground state is in some doubt; see the notes after the results.", "structure": {"cell": {"a": 7.666, "b": 10.916, "c": 6.574}, "sites": [["Mn", "4a", 0, 0, 0], ["V", "4c", 0.25, 0.25, 0.25], ["O", "8h", 0, 0.0695, 0.6946], ["H", "16j", 0.1011, 0.0917, 0.6135], ["F", "4e", 0, 0.25, 0.3292], ["F", "16j", 0.2103, 0.1248, 0.0497]], "relaxed_in": "r²SCAN+U (U = 1.7 eV on Mn and 1 eV on V)", "starting_structure": "a calculated one from the Materials Project"}, "values": {"static_permittivity": 6.37, "electronic_permittivity": 2.21, "ionic_permittivity": 4.16, "refractive_index": 1.49, "principal_refractive_indices": [1.482, 1.483, 1.492], "birefringence": 0.01, "reflectance_below_the_gap": 0.038, "electronic_polarisability_Å3_per_formula_unit": 9.42, "static_permittivity_tensor": [[4.88, 0, 0], [0, 7.96, 0], [0, 0, 6.26]], "electronic_permittivity_tensor": [[2.23, 0, 0], [0, 2.2, 0], [0, 0, 2.2]], "born_charges_e": [{"site": "Mn", "mean": 2.4, "tensor": [[2.43, 0, 0], [0, 2.44, -0.01], [0, 0.17, 2.32]]}, {"site": "V", "mean": 3.39, "tensor": [[3.12, 0, 0.12], [0, 3.76, 0], [0.2, 0, 3.3]]}, {"site": "O", "mean": -0.98, "tensor": [[-0.99, 0, 0], [0, -0.8, 0.11], [0, 0.13, -1.15]]}, {"site": "H", "mean": 0.53, "tensor": [[0.68, 0.08, -0.21], [0.13, 0.42, -0.05], [-0.31, -0.05, 0.51]]}, {"site": "F1", "mean": -1.15, "tensor": [[-2.16, 0, 0], [0, -0.64, 0], [0, 0, -0.65]]}, {"site": "F2", "mean": -1.21, "tensor": [[-1.03, -0.3, -0.07], [-0.28, -1.41, -0.6], [-0.08, -0.61, -1.18]]}], "infrared_active_frequencies_cm-1": [76, 86, 96, 113, 115, 132, 164, 174, 175, 178, 181, 254, 259, 265, 307, 310, 342, 369, 373, 417, 422, 483, 491, 493, 497, 513, 585, 590, 1660, 1685, 3586, 3593, 3638], "permittivity_that_each_adds": [0.07, 0.34, 0.01, 0.05, 0.02, 0.83, 0.7, 0.26, 0.02, 0.02, 0.0, 0.02, 0.04, 0.01, 0.01, 0.0, 0.21, 0.23, 0.04, 0.0, 0.31, 0.09, 0.06, 0.28, 0.24, 0.17, 0.01, 0.06, 0.01, 0.0, 0.0, 0.01, 0.02], "other_optical_frequencies_cm-1": [82, 97, 112, 136, 138, 144, 145, 164, 168, 176, 180, 206, 219, 226, 250, 252, 267, 289, 319, 334, 360, 380, 426, 459, 475, 477, 493, 544, 580, 585, 597, 621, 670, 671, 686, 1653, 1689, 3591, 3605, 3631, 3639, 3641], "highest_polar_longitudinal_frequency_cm-1": 3680}, "ground_state": {"method": "r²SCAN+U", "program": "dft", "energy_above_hull_meV_per_atom": 0, "magnetic_order": "antiferromagnetic", "kind_of_order_is_decided_in_this_method": false}, "notes_on_the_results": {"notes": ["Of the 4.16 that the ions add to the mean permittivity, 0.83 comes from the vibration at 132 cm⁻¹ (kinetic energy 56% Mn and 32% F), 0.70 from that at 164 cm⁻¹ (49% Mn and 49% F) and 0.34 from that at 86 cm⁻¹ (77% O). The polar vibrations' mean frequency, weighted by what each adds and taken over inverse squares, is 167 cm⁻¹. That leaves out those under 86 cm⁻¹, which together add only 0.07.", "The lowest optical vibration's kinetic energy is 79% O, and the highest one's 92% H.", "The structure's symmetry forbids piezoelectricity.", "For comparison, the crystal was relaxed again and calculated wholly in PBEsol, with a U of 3.9 eV on Mn and 2.4 eV on V. Its volume there is 1.1% smaller. Its gap on the k-mesh is then 1.86 eV. That gives a mean electronic permittivity of 2.44 and a static one of 6.96, with the lowest vibration at 72 cm⁻¹. That relaxation, and any run in PBEsol with phonons or Berry phases, count in this record's times, but not in its values.", "The remaining notes are on the crystal's structure and ground state.", "The magnetic order is undecided, since the lowest states are too close to rank with confidence.", "The gap depends on the order: in r²SCAN+U and on the same k-points, another state, with a net moment of 5.0 μB per formula unit, has a gap that is 0.05 eV narrower."]}, "run_times": {"this_property": ["r²SCAN+U finite-difference Γ-point phonons with their ground state (26 atoms, 72 k-points, spin-polarised): 56 min on 16 vCPUs (Intel Xeon).", "r²SCAN+U single point with Berry-phase polarisation, 40 runs (26 atoms, 5×5×5 k-mesh, spin-polarised): 43 s to 3.0 min each on 16 vCPUs, summing to 53 min.", "HSE06 single point (26 atoms, 16 k-points, spin-polarised): 17 min on 16 vCPUs (AMD EPYC).", "HSE06 DFPT permittivity and Born charges with their ground state (26 atoms, 16 k-points, further k-points of its own for the field's response, spin-polarised): 14 min on 32 vCPUs (Intel Xeon).", "PBEsol+U single point, 3 runs (26 atoms, spin-polarised): from 11 s (45 k-points) to 29 s (144 k-points) on 16 vCPUs (AMD EPYC), summing to 55 s.", "PBEsol+U search for the lowest filling of the orbitals (26 atoms, 16 k-points, spin-polarised, light settings): 85 s on 4 vCPUs (AMD EPYC).", "PBEsol+U relaxation (26 atoms, 45 k-points, spin-polarised, 6 steps): 22 s on 16 vCPUs (AMD EPYC).", "PBEsol+U single point with band energies, 2 runs (26 atoms, 144 k-points, spin-polarised): 32 s (bands at 102 k-points) and 35 s (bands at 132 k-points) on 16 vCPUs (AMD EPYC).", "PBEsol+U DFPT Γ-point phonons, permittivity and Born charges with their ground state (26 atoms, 72 k-points, 288-point k-mesh for the field's response in a reduced basis, spin-polarised): 44 min on 32 vCPUs (AMD EPYC).", "Together these used 65 vCPU-hours."]}}